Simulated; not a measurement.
{"formula": "Cs3AgF7", "space_group": "P4/mbm", "property": "magnetic ordering temperature, exchange couplings and magnons", "method": {"name": "r²SCAN linear response, with a classical Monte Carlo", "program": "The DFT code and UppASD 6.0.2", "known_error": "Our tests had too few crystals with such spins to give its error, but a weak ferromagnet's temperature can be over ten times too high."}, "notes": ["These values belong to the calculated collinear order, which may well not be the real one, and another order would have others.", "The spins are turned slightly, with all the electrons free to relax, and the energy is mapped on E = −Σ J e·e over pairs of unit vectors, so a positive J favours parallel spins.", "The response is on a k-mesh of 250 points, with 232 empty bands and a smearing of 0.1 eV.", "The Curie–Weiss temperature is much rougher than an ordering temperature, and can have the wrong sign where couplings compete.", "A coupling's neighbours are the number of such pairs that an atom of its first site has, on average.", "An element's sites are numbered as they come in the structure.", "The remaining notes are on the crystal's structure and ground state.", "Without a U, r²SCAN can turn an insulating oxide or halide with moments into a metal.", "r²SCAN can give a metal moments that are too large, or that the real one lacks, and can choose the wrong order."], "caution": "Some of these results are doubtful; see the notes after them.", "values": {"curie_temperature_K": 0.97, "mean_field_temperature_K": 1.2, "curie_weiss_temperature_K": 1.2, "model_keeps_the_order": true, "magnon_bandwidth_meV": 1.5, "mean_spins_with_what_they_induce_μB": {"Ag": 0.99}, "chief_couplings": [{"pair": "Ag–Ag", "distance_Å": 5.92, "neighbours": 4, "J_meV": -0.02}, {"pair": "Ag–Ag", "distance_Å": 6.46, "neighbours": 2, "J_meV": 0.05}, {"pair": "Ag–Ag", "distance_Å": 8.76, "neighbours": 8, "J_meV": 0.04}]}, "structure": {"cell": {"a": 8.369, "c": 6.459}, "sites": [["Cs", "2a", 0, 0, 0], ["Cs", "4h", 0.1852, 0.6852, 0.5], ["Ag", "2d", 0, 0.5, 0], ["F", "2b", 0, 0, 0.5], ["F", "4g", 0.1607, 0.6607, 0], ["F", "8k", 0.3805, 0.8805, 0.2239]], "relaxed_in": "r²SCAN", "starting_structure": "a guess, made by putting other elements into another crystal's structure, and relaxing or resizing it with learned potentials"}, "ground_state": {"method": "r²SCAN", "program": "dft", "energy_above_hull_meV_per_atom": 0, "magnetic_order": "ferromagnetic", "kind_of_order_is_decided_in_this_method": false}, "notes_on_the_results": {"notes": ["In this calculation it is an insulator, with a gap of 0.11 eV. That is judged on a k-mesh, between whose points so narrow a gap may close. The moment on F3 (0.15 μB) counts as induced, and not as a spin. Divalent silver is like divalent copper, for which KCuF₃ came out over four times too warm, and it has hardly been tested here.", "All of one atom's couplings add up to: Ag +0.31 meV. The model fades them out between 7 and 14 Å, and each sum is of the faded ones, though the chief couplings are given whole.", "In the model this order is stable against every small turn, so no spiral, canting or other order lies lower.", "The order's stiffness depends on distant couplings, which fade out of the model between 7 and 14 Å, so the Monte Carlo's figure is rough.", "The magnons are from linear spin-wave theory without anisotropy, and the stiffness D of ħω = Dq² is 6.7 meV Å², the geometric mean of three principal values that run from 4.5 to 15. That is an exchange stiffness A of 0.01 pJ/m. But the long waves depend too much on distant couplings for that to be given as a value.", "In our tests this response put near neighbours' couplings up to about 4 meV too far in favour of the order that it started from. With couplings as weak as these, that can decide whether the order is stable, and raise its temperature and its magnons' energies and speeds.", "Moments this small change their size as they turn, which the model leaves out, so the temperatures may be wrong by a factor of two or more.", "The remaining notes are on the crystal's structure and ground state.", "The magnetic order is undecided, since the lowest states are too close to rank with confidence."]}, "run_times": {"this_property": ["r²SCAN single point (22 atoms, 54 k-points, spin-polarised, light settings): 53 s on 4 vCPUs (Intel Xeon).", "r²SCAN single point with exchange couplings (22 atoms, 250 k-points, spin-polarised): 25 min on 16 vCPUs (Intel Xeon).", "UppASD, classical Heisenberg Monte Carlo temperature scan with the model's ground state and spin waves (2 spins and 48 couplings per cell, supercells of some thousands of spins): 16 s on 16 vCPUs (Intel Xeon).", "Together these used 6.7 vCPU-hours."]}}